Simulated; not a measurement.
{"formula": "MgZn7Se8", "space_group": "F-43m", "property": "point defect", "of": {"defect": "Li on Mg's site"}, "method": {"name": "r²SCAN supercell at one k-point, searched from several starting structures in PBEsol, corrected for its size, and set against HSE06's band edges, with the energies of the states that are stable or nearly so from a larger supercell of 128 atoms", "program": "VASP 6.6.1, with our DFT code for the band edges and the permittivity, and pydefect 0.10.1 for the correction", "known_error": "Twenty-four acceptors' levels were 0.26 eV from measured ones on average, and mostly too deep; formation energies were 0.5 eV off for Schottky and Frenkel pairs, nearly all in halides, and a like calculation of neutral oxygen vacancies was 0.8 eV off; those tests had no larger supercell, with which 21 acceptors' error fell from 0.22 to 0.16 eV."}, "notes": ["Charges from +1 to −1 were calculated, in a supercell of 64 atoms whose images lie 11.4 Å apart. There, at one mean-value k-point, away from Γ, VASP relaxed seven defect structures with PBEsol, and then, with r²SCAN, the best at each charge that the defect held. A relaxation stops, often at its first step in the second functional, once it is predicted to gain under 4 meV more in the first or 8 meV in the second, and that gain is counted. One that runs out of steps may have up to 50 meV left. The size correction (after Kumagai and Oba) uses a static permittivity of 9.1.", "The remaining notes are on the crystal's structure and ground state.", "The gap in r²SCAN is typically 20 to 30% too narrow, by our tests."], "caution": "Some of these results are doubtful; see the notes after them.", "values": {"host_band_gap_eV": 2.49, "stable_charges": [0, -1], "transition_levels": [{"charges": "0/-1", "above_valence_band_eV": 0.13, "below_conduction_band_eV": 2.36, "kind": "shallow acceptor"}], "formation_energy_with_fermi_level_at_valence_band_top_eV": {"+1": 1.15, "0": 1.11, "-1": 1.24}, "formation_energy_with_fermi_level_in_mid_gap_eV": -0.01, "growth_for_these_energies": {"favours_the_defect": "most", "chemical_potentials_from_elements_at_0_K_eV": {"Li": -2.13, "Mg": -2.91}, "in_equilibrium_with": ["the phases into which the crystal would decompose, in its place", "solid ZnSe from the Materials Project", "solid Li₂Se from the Materials Project", "solid MgSe₂ from the Materials Project"]}}, "structure": {"cell": {"a": 11.402}, "sites": [["Mg", "4a", 0, 0, 0], ["Zn", "4b", 0.5, 0.5, 0.5], ["Zn", "24g", 0, 0.25, 0.25], ["Se", "16e", 0.128, 0.128, 0.128], ["Se", "16e", 0.6251, 0.6251, 0.6251]], "relaxed_in": "r²SCAN", "starting_structure": "an ordered model of a disordered alloy, made by putting other elements into a structure from the Materials Project or the Crystallography Open Database and relaxing it with the learned potential PET-OMat"}, "ground_state": {"method": "r²SCAN", "program": "our DFT code", "energy_above_hull_meV_per_atom": 9, "magnetic_order": "none"}, "notes_on_the_results": {"notes": ["Aligned by the mean electrostatic potential, HSE06's valence-band top lies 0.33 eV below r²SCAN's, and its conduction-band bottom 0.20 eV above r²SCAN's, whose gap is 1.95 eV with the supercell's settings. Unless it is said below, a deep level stays put while those edges move, so its depth changes by that edge's shift.", "With r²SCAN, VASP also relaxed the states that are stable or nearly so in a larger supercell, of 128 atoms whose images lie 16.1 Å apart, and corrected them likewise. That changed their energies by +0.02 eV at +1 and 0.00 eV at −1. The results include those changes, while the structures and any other state's energy are the first cell's. Counting from the valence-band top, the first cell alone gave (0/−1) shallow, about 0.13 eV from the valence-band top by a hydrogen-like model.", "The level (0/−1) is shallow: no deeper state of its hole was found by a search that began in PBEsol, and a hydrogen-like model with a calculated band mass of 0.8 free-electron masses binds it by roughly 0.13 eV. No positive state was found to be stable in the gap (though +1 misses by only 0.04 eV).", "At a charge of −1, it has 4 Se at 2.44 Å, where Mg had 4 Se at 2.53 Å.", "At a charge of +1 it or the atoms near it can rearrange, but the best such structure that was found misses being stable by 0.04 eV where it comes nearest: it has 4 Se at 2.35 to 2.49 Å, where Mg had 4 Se at 2.53 Å, and lies 0.5 Å off the site, and 2 Se atoms have moved 0.9 Å off their sites.", "These energies put the crystal 9 meV per atom above its competing phases of other formulas, which is within the functional's error, so it is taken as level with them, which narrows the chemical potentials' range or fixes them.", "With the Fermi level less than 1.25 eV below the conduction-band bottom its energy is below zero, so it would form until it had pushed the Fermi level back.", "Only the nearest neighbours are listed, so longer bonds may be left out. HSE06 often makes so wide a gap too narrow, by a few tenths of an eV or, in the widest, by over 2 eV, so levels may lie further from one edge or both than is given, and one just inside the true gap may be missed. The edges' error also passes into the formation energies of charged states, and of those with a shallow or localised carrier."]}, "run_times": {"this_property": ["Our DFT code, r²SCAN single point (16 atoms, 3×3×3 k-mesh): 11 s on 4 vCPUs (AMD EPYC).", "Our DFT code, HSE06 single point with band energies (16 atoms, 3×3×3 k-mesh, bands at 1 k-point): 47 s on 16 vCPUs (AMD EPYC).", "Our DFT code, r²SCAN single point with band energies (16 atoms, 4×4×4 k-mesh, bands at 4 k-points): 15 s on 4 vCPUs (AMD EPYC).", "Our DFT code, r²SCAN DFPT Γ-point phonons, permittivity and Born charges with their ground state (16 atoms, 4×4×4 k-mesh, further k-points of its own for the field's response): 81 s on 16 vCPUs (AMD EPYC).", "pydefect, finite-size charge corrections, 8 runs: 2 to 3 s each on 4 vCPUs (AMD EPYC), summing to 22 s.", "Its runs, timed or not, include those on the perfect crystal, and any on an element, but not those behind its hull of competing phases."]}}